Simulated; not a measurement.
{"formula": "CaSb2O6", "space_group": "P-31m", "property": "infrared spectrum", "method": {"name": "r²SCAN, from the harmonic vibrations at Γ and the Born charges", "program": "dft", "known_error": "In our tests of r²SCAN on 200 measured infrared and Raman lines of 41 crystals, half of the frequencies were within 1.6% and nine in ten within 7%, soft ones worst, but no intensity was compared with a measurement."}, "notes": ["By symmetry, the optical modes are 2A1g + 4Eg, seen in Raman spectra alone; 3A2u + 4Eu, seen in infrared spectra alone; and A1u + 2A2g, seen in neither.", "The lines are at their harmonic, transverse frequencies. Stability away from Γ wasn't calculated. Only some are described one by one, mostly the strongest. Intensities are areas, averaged over directions and for a mole of the formula as it's written. A relative one has the largest as 100, and is null where symmetry forbids the line. Brackets give the direction of the field that is absorbed. Only the main shares of the kinetic energy are given. A line with no motion named may still stretch bonds.", "The values leave out spin–orbit coupling.", "The remaining notes are on the crystal's structure and ground state.", "The gap in r²SCAN is typically 20 to 30% too narrow, by our tests."], "values": {"infrared_active_lines": 7, "strongest_line_cm-1": 524, "its_intensity_km_per_mol": 2445, "total_intensity_km_per_mol": 5615, "highest_polar_longitudinal_frequency_cm-1": 707, "lines": [{"frequency_cm-1": 142, "symmetry": "A2g", "relative_intensity": null, "raman_active": false, "kinetic_energy": "Sb 94%"}, {"frequency_cm-1": 193, "symmetry": "A2u (∥ c)", "relative_intensity": 10, "raman_active": false, "kinetic_energy": "Ca 62%, O 37%"}, {"frequency_cm-1": 193, "symmetry": "Eu (⊥ c)", "relative_intensity": 12, "raman_active": false, "kinetic_energy": "Ca 89%"}, {"frequency_cm-1": 309, "symmetry": "Eu (⊥ c)", "relative_intensity": 43, "raman_active": false, "kinetic_energy": "O 86%"}, {"frequency_cm-1": 524, "symmetry": "Eu (⊥ c)", "relative_intensity": 100, "raman_active": false, "kinetic_energy": "O 87%", "motion": "stretches Sb–O"}, {"frequency_cm-1": 555, "symmetry": "Eu (⊥ c)", "relative_intensity": 24, "raman_active": false, "kinetic_energy": "O 98%", "motion": "stretches Sb–O"}, {"frequency_cm-1": 575, "symmetry": "A2u (∥ c)", "relative_intensity": 39, "raman_active": false, "kinetic_energy": "O 75%, Sb 25%", "motion": "stretches Sb–O"}, {"frequency_cm-1": 665, "symmetry": "Eg", "relative_intensity": null, "raman_active": true, "kinetic_energy": "O 96%", "motion": "stretches Sb–O"}], "all_absorbing_lines_cm-1": [193, 193, 290, 309, 524, 555, 575], "their_relative_intensities": [10, 12, 2, 43, 100, 24, 39]}, "structure": {"cell": {"a": 5.257, "c": 5.031}, "sites": [["Ca", "1a", 0, 0, 0], ["Sb", "2d", "1/3", "2/3", 0.5], ["O", "6k", 0.3682, 0, 0.2832]], "relaxed_in": "r²SCAN", "starting_structure": "a measured one from the Crystallography Open Database"}, "ground_state": {"method": "r²SCAN", "program": "dft", "energy_above_hull_meV_per_atom": 0, "magnetic_order": "none"}, "notes_on_the_results": {"notes": ["The Born charges, as means over directions and each element's atoms, are 2.63 for Ca, 4.31 for Sb and −1.87 for O."]}, "run_times": {"this_property": ["r²SCAN DFPT Γ-point phonons, permittivity and Born charges with their ground state (9 atoms, 96 k-points, 96-point k-mesh for the field's response in a reduced basis): 2.0 min on 16 vCPUs (AMD EPYC)."]}}